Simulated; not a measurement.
{"formula": "KZnPO4", "space_group": "Pna2_1", "property": "Seebeck coefficient against doping and temperature", "of": {"carriers": "electrons"}, "method": {"name": "Boltzmann equation at a constant relaxation time, on HSE06's bands with spin–orbit coupling, as our own script fitted them to its levels and r²SCAN's", "program": "The DFT code and BoltzTraP2 26.3.1", "known_error": "In our only tests with gaps over 1 eV in r²SCAN, on three oxides and TiCoSb, whose gaps reach 2.2 eV, it fell short of all 14 measured coefficients, typically by a third."}, "notes": ["BoltzTraP2 interpolated the bands from 82 k-points that symmetry leaves distinct, and misses further points near the edges by about 1 meV.", "Each mass is that of one parabolic band with as many electrons and the same conductivity or Seebeck coefficient.", "The values without an axis are for grains of all orientations side by side.", "While one sign of carrier conducts, the coefficient depends on how the relaxation time changes with energy, and not on its length. The second set of values has scattering in proportion to the density of states, which in doped crystals missed measurements by more, nearly always falling short, and sometimes had the wrong sign.", "The highest power factor is sought among the dopings of 10¹⁷ to 10²¹ per cm³ that give the coefficient the carriers' own sign, and leave the Fermi level within 0.5 eV of the gap.", "Doping only moves the Fermi level in the static crystal's bands, which is crude at 10²¹ per cm³. Phonon drag and polarons are left out, and whether the crystal can be so doped or so heated isn't calculated.", "The remaining notes are on the crystal's structure and ground state.", "A real form can lie above another if it is made at high pressure or temperature. DFT can also misrank two forms, as r²SCAN puts rutile above anatase, and hcp Co above bcc.", "The gap in r²SCAN is typically 20 to 30% too narrow, by our tests."], "caution": "Some of these results are doubtful; see the notes after them.", "structure": {"cell": {"a": 8.513, "b": 8.991, "c": 5.305}, "sites": [["K", "4a", 0.0029, 0.236, 0], ["Zn", "4a", 0.1965, 0.5845, 0.0092], ["P", "4a", 0.2087, 0.4238, 0.506], ["O", "4a", 0.0303, 0.4214, 0.48], ["O", "4a", 0.2178, 0.9366, 0.7398], ["O", "4a", 0.235, 0.7815, 0.1404], ["O", "4a", 0.2375, 0.0592, 0.1637]], "relaxed_in": "r²SCAN", "starting_structure": "a calculated one from the Materials Project"}, "values": {"net_doping_per_cm3": [1e+18, 1e+19, 1e+20, 1e+21], "seebeck_coefficient_microvolt_per_K": {"300 K": [-402, -212, -68, null], "600 K": [-492, -297, -123, null], "900 K": [-546, -349, -166, null]}, "seebeck_coefficient_with_scattering_by_density_of_states_microvolt_per_K": {"300 K": [-354, -169, -45, null], "600 K": [-444, -251, -87, null], "900 K": [-497, -301, -123, null]}, "seebeck_coefficient_by_axis_microvolt_per_K": {"a": {"300 K": [-402, -212, -68, null], "600 K": [-493, -297, -122, null], "900 K": [-546, -349, -166, null]}, "b": {"300 K": [-402, -212, -67, null], "600 K": [-492, -297, -122, null], "900 K": [-546, -349, -166, null]}, "c": {"300 K": [-402, -212, -68, null], "600 K": [-493, -297, -123, null], "900 K": [-546, -350, -166, null]}}, "conductivity_over_relaxation_time_1e18_per_ohm_m_s": {"300 K": [0.056, 0.56, 5.5, null], "600 K": [0.055, 0.55, 5.4, null], "900 K": [0.054, 0.54, 5.3, null]}, "conductivity_over_relaxation_time_by_axis_1e18_per_ohm_m_s": {"a": {"300 K": [0.053, 0.53, 5.2, null], "600 K": [0.052, 0.52, 5.1, null], "900 K": [0.051, 0.51, 5.0, null]}, "b": {"300 K": [0.057, 0.57, 5.5, null], "600 K": [0.056, 0.56, 5.4, null], "900 K": [0.054, 0.54, 5.3, null]}, "c": {"300 K": [0.059, 0.59, 5.7, null], "600 K": [0.058, 0.57, 5.6, null], "900 K": [0.056, 0.56, 5.5, null]}}, "fermi_level_above_the_conduction_band_bottom_eV": {"300 K": [-0.06, 0.01, 0.15, null], "600 K": [-0.17, -0.04, 0.14, null], "900 K": [-0.3, -0.11, 0.11, null]}, "conductivity_mass_in_electron_masses": {"300 K": [0.5, 0.5, 0.52, null], "600 K": [0.51, 0.51, 0.53, null], "900 K": [0.52, 0.52, 0.54, null]}, "seebeck_mass_in_electron_masses": {"300 K": [0.49, 0.49, 0.5, null], "600 K": [0.5, 0.5, 0.5, null], "900 K": [0.5, 0.5, 0.51, null]}, "highest_power_factor_over_relaxation_time_1e10_W_per_m_K2_s": {"300 K": 2.9, "600 K": 8.1, "900 K": 15}, "doping_at_that_power_factor_per_cm3": {"300 K": 3e+19, "600 K": 8e+19, "900 K": 2e+20}, "seebeck_coefficient_at_that_power_factor_microvolt_per_K": {"300 K": -129, "600 K": -135, "900 K": -125}, "gap_of_these_bands_eV": 6.04}, "ground_state": {"method": "r²SCAN", "program": "dft", "energy_above_hull_meV_per_atom": 10, "magnetic_order": "none"}, "notes_on_the_results": {"notes": ["The bands are r²SCAN's, corrected by a fit to HSE06's own levels at 36 k-points. Near the edges the fit misses a point that is left out of it by about 7 meV, on average.", "The bands have a gap of 6.04 eV, against a gap of 4.77 eV in r²SCAN with spin–orbit coupling.", "Within 0.3 eV of their bottom, the conduction bands have minima at Γ (one valley). Near the valence band's top the fit misses one of HSE06's own levels by 25 meV.", "A null Seebeck coefficient at one doping is where the Fermi level would lie over 0.5 eV beyond the gap, which wasn't calculated.", "The remaining notes are on the crystal's structure and ground state.", "The crystal lies 10 meV per atom above another structure of this formula, one from the Materials Project in space group P6_3."]}, "run_times": {"this_property": ["r²SCAN+SOC single point with band energies, 4 runs (28 atoms, 24 k-points): from 29 s (bands at 24 k-points) to 77 s (bands at 57 k-points) on 16 vCPUs, summing to 3.0 min.", "Gaussian-process model of a hybrid's correction to the bands, 3 runs: 1 to 2 s each on 4 vCPUs (AMD EPYC), summing to 5 s.", "HSE06+SOC single point with band energies, 3 runs (28 atoms, 8 k-points, light settings): from 3.6 min (bands at 9 k-points) to 6.4 min (bands at 12 k-points) on 32 vCPUs (Intel Xeon), summing to 15 min.", "BoltzTraP2, band interpolation and Boltzmann transport (28 atoms, 34 bands, 82 irreducible k-points): 7 s on 4 vCPUs (AMD EPYC).", "BoltzTraP2, band interpolation and search for valleys (28 atoms, 34 bands, 82 irreducible k-points): 4 s on 4 vCPUs (AMD EPYC).", "Together these used 8.6 vCPU-hours."]}}